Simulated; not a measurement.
{"formula": "Ba5In2Al2IrO13Cl", "space_group": "P6_3/mmc", "property": "refractive index and optical absorption", "method": {"name": "r²SCAN by independent particles, moved to HSE06's gap, without excitons, local fields, phonons or spin–orbit coupling", "program": "dft", "known_error": "In our test on PbTe, whose gap spin–orbit coupling nearly closes, this method falsely made it a solar cell of 28% efficiency."}, "notes": ["Spin–orbit coupling, which is left out, may change the gap and this spectrum.", "The onsets share the error of HSE06's gap. In our one test on a magnet of a 4d or 5d metal HSE06's gap was about 2 eV wider than the measured one, and in 44 magnetic insulators of 3d metals it missed by 0.7 eV on average.", "The remaining notes are on the crystal's structure and ground state.", "With spin–orbit coupling a gap in r²SCAN is usually too narrow, so it needn't be nearer the real one than the gap without.", "The magnetic orders were compared without spin–orbit coupling, which is strong on Ir, and can change which is lowest.", "r²SCAN can choose the wrong magnetic order, or give one to a crystal that really has none."], "caution": "Some of these results are doubtful; see the notes after them.", "values": {"refractive_index_at_long_wavelengths": 1.99, "electronic_permittivity": 3.96, "refractive_index_at_589_nm": 2.1, "refractive_index_at_589_nm_by_polarisation": {"across c": 2.09, "along c": 2.13}, "birefringence_at_long_wavelengths": 0.062, "birefringence_at_589_nm": 0.186, "abbe_number": null, "onset_of_direct_absorption_at_1_per_μm_eV": 1.82, "onset_above_band_gap_eV": 0.09, "onset_of_direct_absorption_at_10_per_μm_eV": 3.01, "direct_absorption_at_589_nm_per_μm": 0, "efficiency_of_an_ideal_solar_cell_0.5_μm_thick_by_direct_absorption_percent": 16.5}, "structure": {"cell": {"a": 5.874, "c": 25.231}, "sites": [["Ba", "2b", 0, 0, 0.25], ["Ba", "4f", "1/3", "2/3", 0.0399], ["Ba", "4f", "1/3", "2/3", 0.6307], ["In", "4e", 0, 0, 0.1122], ["Al", "4f", "1/3", "2/3", 0.1817], ["Ir", "2a", 0, 0, 0], ["O", "2c", "1/3", "2/3", 0.25], ["O", "12k", 0.1548, 0.3096, 0.5474], ["O", "12k", 0.1734, 0.3468, 0.1551], ["Cl", "2d", "1/3", "2/3", 0.75]], "relaxed_in": "r²SCAN", "starting_structure": "a measured one from the Crystallography Open Database"}, "ground_state": {"method": "r²SCAN", "program": "dft", "energy_above_hull_meV_per_atom": 0, "magnetic_order": "antiferromagnetic"}, "notes_on_the_results": {"notes": ["Spin–orbit coupling takes much of r²SCAN's gap, so this spectrum, which lacks it, may be far from the real one.", "Every transition is moved up by 1.19 eV, which makes the least direct gap 1.78 eV, as in HSE06. The band gap in HSE06 is 1.73 eV, and without phonons nothing is absorbed between the two.", "The transition across r²SCAN's least direct gap is forbidden or nearly so: its Kane energy 2|p|²/m is under 0.01 eV. No transition at that point up to 3.0 eV higher has a mean Kane energy of 1 eV.", "Some polarisation reaches 1 per μm at 1.81 eV, and each has done so by 2.83 eV. But they don't all reach it at once until 2.99 eV. By axis, it is first reached at 1.82 eV across c and 2.82 eV along c.", "Up to 9 eV, the mean ε₂, smoothed by 0.1 eV, has 5 peaks, of which the lowest in energy and the most prominent are 0.34 at 1.9 eV, 0.85 at 2.4 eV, 2.4 at 3.9 eV and 6.2 at 8.8 eV.", "The mean index doesn't rise from 656 nm to 486, where it is 2.05 and 1.99, so it has no Abbe number.", "Sunlight (AM1.5G) offers 21.5 mA/cm² above the band gap of 1.73 eV, of which a film 500 nm thick on a mirror, with no reflection at its front, absorbs 12.6. With only the radiative loss of a perfect absorber with that gap, a film's efficiency would be 16.5%. That is as uncertain as the absorption near the edge.", "The shift exceeds the gap that it corrects, so the strength of the absorption near the edge is uncertain. Where that absorption is strong, the index is uncertain too, even at long wavelengths. In a magnet one shift for all transitions is crude, and those within an ion's own shell, which colour many such crystals, are missing. If p, d or f levels of Ir form a band edge, spin–orbit coupling mixes them, which can brighten a weak or forbidden transition, though not one that parity forbids, and can shrink the spread between polarisations.", "The order of its spins splits polarisations that the given structure makes alike, so the spread of the onsets is unsure, and the birefringence may owe something to that order.", "The remaining notes are on the crystal's structure and ground state.", "The ground state's band edges weren't searched for again with spin–orbit coupling, so its gap with that may be too wide.", "Without a U, the gap in r²SCAN of a compound with moments on an open d shell can be several times too narrow.", "By the formula's charges, its Ir has four 5d electrons, and in an octahedron spin–orbit coupling usually leaves such an ion with no moment (J = 0). So the real crystal may well have no moments on Ir, and no order of them. In our tests K₂OsBr₆ and Ba₂YIrO₆ kept their moments even with the coupling, though both are really non-magnetic (Warzanowski et al., doi:10.1103/PhysRevB.108.125120, 2023; and Hammerath et al., arXiv:1707.06027, 2017)."]}, "run_times": {"this_property": ["HSE06 single point with band energies (96 atoms, 6 k-points, bands at 3 k-points, spin-polarised): 4.3 min on 32 vCPUs (AMD EPYC).", "r²SCAN single point with independent-particle optics (96 atoms, 48 k-points, 796 bands, k·p interpolation between the k-points, spin-polarised): 15 min on 16 vCPUs (AMD EPYC).", "r²SCAN single point with independent-particle optics (96 atoms, 48 k-points, 1 k-point for the optics, 244 empty bands, spin-polarised): 8.0 min on 32 vCPUs (AMD EPYC).", "Together these used 11 vCPU-hours."]}}